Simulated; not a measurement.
{"formula": "CaLa2Zn9", "space_group": "R-3m", "property": "electric field gradients and quadrupole couplings", "method": {"name": "r²SCAN", "program": "dft", "known_error": "In our tests on 74 crystals, 83 quadrupole couplings of various elements lay typically 10% from the measured ones, and within 25% four times in five, though small ones can be far off."}, "notes": ["The gradients are for atoms at rest. Vzz is the tensor's principal value of largest size. A coupling is the size of eQVzz/h, for the isotope's tabulated quadrupole moment Q (Stone, IAEA, INDC(NDS)-0833, 2021). A site's number counts its element's sites in the structure's order."], "caution": "Some of these results are doubtful; see the notes after them.", "values": {"sites": {"Ca": {"Vzz_1e21_V_per_m2": 1.2, "asymmetry": 0.0, "isotope": "43Ca", "quadrupole_coupling_size_MHz": 1.18, "highest_NQR_line_MHz": 0.253}, "La": {"Vzz_1e21_V_per_m2": -7.28, "asymmetry": 0.0, "Vzz_axis": "along c", "isotope": "139La", "quadrupole_coupling_size_MHz": 36.3, "highest_NQR_line_MHz": 7.77}, "Zn1": {"Vzz_1e21_V_per_m2": 2.46, "asymmetry": 0.0, "isotope": "67Zn", "quadrupole_coupling_size_MHz": 7.24, "highest_NQR_line_MHz": 2.17}, "Zn2": {"Vzz_1e21_V_per_m2": -3.15, "asymmetry": 0.0, "isotope": "67Zn", "quadrupole_coupling_size_MHz": 9.3, "highest_NQR_line_MHz": 2.79}, "Zn3": {"Vzz_1e21_V_per_m2": 1.28, "asymmetry": 0.86, "isotope": "67Zn", "quadrupole_coupling_size_MHz": 3.76, "highest_NQR_line_MHz": 1.02}}}, "structure": {"cell": {"a": 5.508, "c": 26.263}, "sites": [["Ca", "3a", 0, 0, 0], ["La", "6c", 0, 0, 0.1446], ["Zn", "3b", 0, 0, 0.5], ["Zn", "6c", 0, 0, 0.3345], ["Zn", "18h", 0.1658, 0.8342, 0.2542]], "relaxed_in": "r²SCAN", "starting_structure": "a calculated one from the Alexandria database"}, "ground_state": {"method": "r²SCAN", "program": "dft", "energy_above_hull_meV_per_atom": 77, "magnetic_order": "none"}, "notes_on_the_results": {"notes": ["At Ca, Zn1, Zn2 and Zn3, a coarser mesh of k-points may change the gradient by up to a quarter, or by 0.04 × 10²¹ V/m² where it is small.", "Where the asymmetry is near 1, Vzz's sign and axis say little."]}, "run_times": {"this_property": ["r²SCAN single point with electric field gradients (12 atoms, 864 k-points): 20 s on 16 vCPUs (Intel Xeon).", "r²SCAN single point with electric field gradients (12 atoms, 500 k-points): 39 s on 4 vCPUs (Intel Xeon).", "Together these used 7.9 vCPU-minutes."]}}